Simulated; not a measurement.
{"formula": "SrFeZr2N4", "space_group": "Cmcm", "property": "Bader charges", "method": {"name": "r²SCAN, with Bader's analysis of the density", "program": "our DFT code", "known_error": "In our tests on over 100 crystals, our DFT code's and VASP's mean charges of an element differed by 0.01 e in the median, and by about 0.3 e at most, in perchlorates, where our DFT code's match a calculation with all the electrons."}, "notes": ["Sites are numbered by element in the order of the structure's list, and are given only where an element's atoms differ by 0.05 e or more.", "A Bader charge is not an oxidation state: in a salt it's usually smaller, and in an alloy it also counts how the atoms share the space.", "Our own script averages the atoms' charges, and gives any maximum of the density on a bond between two like atoms of a non-metal or metalloid to those atoms.", "Electrons between the atoms, as in an electride, count as an atom's unless the density has a maximum there.", "The remaining notes are on the crystal's structure and ground state.", "r²SCAN can give a metal moments that are too large, or that the real one lacks, and can choose the wrong order."], "caution": "The crystal's structure or ground state is in some doubt; see the notes after the results.", "structure": {"cell": {"a": 3.296, "b": 11.263, "c": 11.265}, "sites": [["Sr", "4c", 0, 0.0992, 0.25], ["Fe", "4c", 0, 0.8304, 0.25], ["Zr", "8f", 0, 0.3677, 0.0476], ["N", "4a", 0, 0, 0], ["N", "4c", 0, 0.4213, 0.25], ["N", "8f", 0, 0.2624, 0.609]], "relaxed_in": "r²SCAN", "starting_structure": "a calculated one from the Alexandria database"}, "values": {"mean_charges_e": {"Sr": 1.47, "Fe": 1.1, "Zr": 2.22, "N": -1.75}, "charges_of_unlike_sites_e": {"N1": -1.85, "N2": -1.68, "N3": -1.74}, "mean_basin_volumes_Å3": {"Sr": 16.0, "Fe": 9.3, "Zr": 11.3, "N": 14.2}}, "ground_state": {"method": "r²SCAN", "program": "our DFT code", "energy_above_hull_meV_per_atom": 0, "magnetic_order": "antiferromagnetic"}, "notes_on_the_results": {"notes": ["The remaining notes are on the crystal's structure and ground state.", "In its magnetic order, a distortion strains the crystal by up to 0.3% and shifts atoms by up to 0.04 Å, which is averaged out in the structure that is given.", "Without a U, r²SCAN may turn an insulating nitride with moments into a metal: in our tests HSE06 opened a gap of over 0.3 eV in 12 of 40 such metals."]}, "run_times": {"this_property": ["Our DFT code, r²SCAN single point with Bader charges (32 atoms, 320 k-points, spin-polarised): 1.8 min on 16 vCPUs (AMD EPYC)."]}}